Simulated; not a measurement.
{"formula": "C3H10NO5P", "space_group": "P2_1/c", "property": "electric field gradients and quadrupole couplings", "method": {"name": "r²SCAN+rVV10", "program": "dft", "known_error": "In our tests on 74 crystals, 83 quadrupole couplings of various elements lay typically 10% from the measured ones, and within 25% four times in five, though small ones can be far off."}, "notes": ["The gradients are for atoms at rest. Vzz is the tensor's principal value of largest size. A coupling is the size of eQVzz/h, for the isotope's tabulated quadrupole moment Q (Stone, IAEA, INDC(NDS)-0833, 2021). A site's number counts its element's sites in the structure's order.", "Our tests had no ²H, and no ¹⁴N in a molecule. Where water or a CH₃, NH₃ or NH₄ group turns, a measured coupling is an average, and can be far smaller.", "The remaining notes are on the crystal's structure and ground state.", "In a crystal of molecules, the gap in r²SCAN+rVV10 was typically 35 to 45% narrower than by G₀W₀ in our tests."], "caution": "Some of these results are doubtful; see the notes after them.", "values": {"sites": {"C1": {"Vzz_1e21_V_per_m2": 1.3, "asymmetry": 0.06}, "C2": {"Vzz_1e21_V_per_m2": 2.92, "asymmetry": 0.34}, "C3": {"Vzz_1e21_V_per_m2": 3.67, "asymmetry": 0.72}, "H1": {"Vzz_1e21_V_per_m2": 2.26, "asymmetry": 0.05, "isotope": "2H", "quadrupole_coupling_size_MHz": 0.156, "highest_NQR_line_MHz": 0.119}, "H2": {"Vzz_1e21_V_per_m2": 2.64, "asymmetry": 0.05, "isotope": "2H", "quadrupole_coupling_size_MHz": 0.182, "highest_NQR_line_MHz": 0.139}, "H3": {"Vzz_1e21_V_per_m2": 2.51, "asymmetry": 0.02, "isotope": "2H", "quadrupole_coupling_size_MHz": 0.173, "highest_NQR_line_MHz": 0.131}, "H4": {"Vzz_1e21_V_per_m2": 2.29, "asymmetry": 0.03, "isotope": "2H", "quadrupole_coupling_size_MHz": 0.158, "highest_NQR_line_MHz": 0.12}, "H5": {"Vzz_1e21_V_per_m2": 2.61, "asymmetry": 0.05, "isotope": "2H", "quadrupole_coupling_size_MHz": 0.18, "highest_NQR_line_MHz": 0.137}, "H6": {"Vzz_1e21_V_per_m2": 1.62, "asymmetry": 0.02, "isotope": "2H", "quadrupole_coupling_size_MHz": 0.112, "highest_NQR_line_MHz": 0.085}, "H7": {"Vzz_1e21_V_per_m2": 2.64, "asymmetry": 0.05, "isotope": "2H", "quadrupole_coupling_size_MHz": 0.183, "highest_NQR_line_MHz": 0.139}, "H8": {"Vzz_1e21_V_per_m2": 3.22, "asymmetry": 0.12, "isotope": "2H", "quadrupole_coupling_size_MHz": 0.222, "highest_NQR_line_MHz": 0.173}, "H9": {"Vzz_1e21_V_per_m2": 1.81, "asymmetry": 0.11, "isotope": "2H", "quadrupole_coupling_size_MHz": 0.125, "highest_NQR_line_MHz": 0.097}, "H10": {"Vzz_1e21_V_per_m2": 3.09, "asymmetry": 0.12, "isotope": "2H", "quadrupole_coupling_size_MHz": 0.214, "highest_NQR_line_MHz": 0.167}, "P": {"Vzz_1e21_V_per_m2": -1.12, "asymmetry": 0.97}, "O1": {"Vzz_1e21_V_per_m2": 8.03, "asymmetry": 0.35, "isotope": "17O", "quadrupole_coupling_size_MHz": 4.97, "highest_NQR_line_MHz": 1.46}, "O2": {"Vzz_1e21_V_per_m2": 7.6, "asymmetry": 0.33, "isotope": "17O", "quadrupole_coupling_size_MHz": 4.7, "highest_NQR_line_MHz": 1.38}, "O3": {"Vzz_1e21_V_per_m2": -11.7, "asymmetry": 0.84, "isotope": "17O", "quadrupole_coupling_size_MHz": 7.24, "highest_NQR_line_MHz": 1.97}, "O4": {"Vzz_1e21_V_per_m2": -14.9, "asymmetry": 0.02, "isotope": "17O", "quadrupole_coupling_size_MHz": 9.22, "highest_NQR_line_MHz": 2.77}, "O5": {"Vzz_1e21_V_per_m2": 12.2, "asymmetry": 0.06, "isotope": "17O", "quadrupole_coupling_size_MHz": 7.53, "highest_NQR_line_MHz": 2.26}, "N": {"Vzz_1e21_V_per_m2": 3.16, "asymmetry": 0.1, "Vzz_axis": "towards a neighbouring C", "isotope": "14N", "quadrupole_coupling_size_MHz": 1.56, "highest_NQR_line_MHz": 1.21}}}, "structure": {"cell": {"a": 6.629, "b": 14.527, "c": 9.502, "beta": 127.55}, "sites": [["C", "4e", 0.0515, 0.1182, 0.1723], ["C", "4e", 0.1231, 0.5483, 0.3302], ["C", "4e", 0.3301, 0.5942, 0.3314], ["H", "4e", 0.0901, 0.0548, 0.6617], ["H", "4e", 0.1153, 0.1713, 0.273], ["H", "4e", 0.1354, 0.5553, 0.8051], ["H", "4e", 0.1407, 0.0254, 0.4405], ["H", "4e", 0.2216, 0.0824, 0.2062], ["H", "4e", 0.2403, 0.7444, 0.5588], ["H", "4e", 0.2145, 0.5063, 0.45], ["H", "4e", 0.2211, 0.1729, 0.5621], ["H", "4e", 0.3659, 0.1707, 0.0137], ["H", "4e", 0.4507, 0.1057, 0.689], ["P", "4e", 0.0802, 0.6733, 0.5385], ["O", "4e", 0.1398, 0.219, 0.9775], ["O", "4e", 0.2326, 0.6038, 0.6863], ["O", "4e", 0.2631, 0.1088, 0.604], ["O", "4e", 0.3427, 0.5882, 0.2093], ["O", "4e", 0.4891, 0.6394, 0.4804], ["N", "4e", 0.027, 0.5139, 0.8249]], "relaxed_in": "r²SCAN+rVV10", "starting_structure": "a measured one from the Crystallography Open Database"}, "ground_state": {"method": "r²SCAN+rVV10", "program": "dft", "energy_above_hull_meV_per_atom": 162, "magnetic_order": "none"}, "notes_on_the_results": {"notes": ["Among the atoms of N, Vzz lies along 2 different directions.", "By Löwdin's projections, N's p orbital along the axis of Vzz holds 1.25 electrons, and the two across it 1.43 each on average. These counts move charge from anions to cations, so they compare only between sites with like neighbours, and to about 0.03 electron. In our tests an imbalance of under 0.2 electron followed the gradient poorly.", "Where the asymmetry is near 1, Vzz's sign and axis say little."]}, "run_times": {"this_property": ["r²SCAN+rVV10 single point with electric field gradients (80 atoms, 60 k-points): 18 s on 16 vCPUs (AMD EPYC).", "r²SCAN+rVV10 single point (80 atoms, 60 k-points): 49 s on 16 vCPUs (AMD EPYC).", "Together these used 18 vCPU-minutes."]}}